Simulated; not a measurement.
{"formula": "Li2BeH4", "space_group": "P2_1/c", "property": "elastic stiffness", "method": {"name": "r²SCAN, from the stresses under strains of about 1% with the atoms relaxed, at 0 K", "program": "dft", "known_error": "In our tests of r²SCAN on semiconductors and insulators without moments, the bulk modulus was typically 6% from the measured one (167 crystals), and the shear modulus 4%, mostly too high (57)."}, "notes": ["The constants are the independent ones, in Voigt's notation, with x along a and y in the plane of a and b.", "The first three moduli are a polycrystal's, as Hill's means of Reuss's and Voigt's bounds, and they give the sound speeds and the Debye temperature. The hydrostatic bulk modulus is a single crystal's, in the limit of zero pressure. The minimum conductivity is Cahill's estimate of what vibrations alone would carry in the same solid fully disordered, at high temperature, and isn't the crystal's.", "An elastically stable crystal can still have unstable vibrations.", "The remaining notes are on the crystal's structure and ground state.", "The gap in r²SCAN is typically 20 to 30% too narrow, by our tests."], "caution": "The crystal's structure or ground state is in some doubt; see the notes after the results.", "values": {"bulk_modulus_GPa": 29.1, "shear_modulus_GPa": 18.2, "young_modulus_GPa": 45.2, "poisson_ratio": 0.24, "elastically_stable": true, "elastic_constants_GPa": {"C11": 57.2, "C12": 11.3, "C13": 12.5, "C22": 66.1, "C23": 24.9, "C33": 46.7, "C44": 24.1, "C55": 16.9, "C66": 14.8, "C15": 3.4, "C25": -3.5, "C35": 5.9, "C46": -2.6}, "density_g_per_cm3": 0.76, "hydrostatic_bulk_modulus_GPa": 28.5, "bulk_modulus_bounds_GPa": [28.5, 29.7], "shear_modulus_bounds_GPa": [17.2, 19.2], "universal_anisotropy_index": 0.65, "bulk_over_shear_modulus": 1.6, "young_moduli_along_x_y_z_GPa": [53.1, 49.5, 33.4], "linear_compressibilities_along_x_y_z_per_TPa": [13.2, 6.86, 15.0], "longitudinal_sound_speed_km_per_s": 8.37, "transverse_sound_speed_km_per_s": 4.89, "mean_sound_speed_km_per_s": 5.42, "debye_temperature_K": 795, "minimum_lattice_thermal_conductivity_W_per_m_K": 2.4}, "structure": {"cell": {"a": 6.959, "b": 8.258, "c": 8.187, "beta": 92.92}, "sites": [["Li", "4e", 0.0807, 0.073, 0.2943], ["Li", "4e", 0.1822, 0.0749, 0.9414], ["Li", "4e", 0.3422, 0.0902, 0.5906], ["Li", "4e", 0.379, 0.7151, 0.5888], ["Be", "4e", 0.0158, 0.7068, 0.9349], ["Be", "4e", 0.4663, 0.0696, 0.2001], ["H", "4e", 0.0395, 0.1302, 0.7165], ["H", "4e", 0.0517, 0.6248, 0.4093], ["H", "4e", 0.1509, 0.2032, 0.4703], ["H", "4e", 0.1678, 0.6277, 0.027], ["H", "4e", 0.2824, 0.4954, 0.6504], ["H", "4e", 0.4014, 0.0585, 0.8259], ["H", "4e", 0.4733, 0.0921, 0.374], ["H", "4e", 0.4868, 0.717, 0.3781]], "relaxed_in": "r²SCAN", "starting_structure": "a measured one, of the deuterated compound, from the Crystallography Open Database"}, "ground_state": {"method": "r²SCAN", "program": "dft", "energy_above_hull_meV_per_atom": 0, "magnetic_order": "none"}, "notes_on_the_results": {"notes": ["The remaining notes are on the crystal's structure and ground state.", "Learned potentials relaxed some other structures of this formula and put them higher, and DFT didn't calculate them, so one may still be lower."]}, "run_times": {"this_property": ["r²SCAN relaxation in a fixed cell for the elastic constants, 9 runs (56 atoms, 48 k-points): from 17 s (4 steps) to 28 s (5 steps) on 16 vCPUs (AMD EPYC), summing to 3.2 min."]}}